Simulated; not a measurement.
{"formula": "Ta8W2Mo", "space_group": "C2/m", "property": "plasma frequency and Fermi velocity", "method": {"name": "r²SCAN", "program": "The DFT code and BoltzTraP2 26.3.1", "known_error": "In our tests on 28 metals, its plasma frequencies missed the measured ones by 13% in the median and were mostly too high, most of all in the magnets Fe and FeSn, at 1.7 and 2.6 times the measured."}, "notes": ["The sums over the Fermi surface are at 300 K, without spin–orbit coupling. The plasma frequency is Drude's, unscreened. All electrons are taken to have one mean free path λ, which isn't calculated. Correlations that make electrons heavier are left out."], "caution": "Some of these results are doubtful; see the notes after them.", "structure": {"cell": {"a": 13.386, "b": 4.634, "c": 7.085, "beta": 119.74}, "sites": [["Ta", "4i", 0.0941, 0, 0.452], ["Ta", "4i", 0.18, 0, 0.9192], ["Ta", "4i", 0.3636, 0, 0.8137], ["Ta", "4i", 0.4494, 0, 0.275], ["W", "4i", 0.2749, 0, 0.3651], ["Mo", "2a", 0, 0, 0]], "relaxed_in": "r²SCAN", "starting_structure": "a calculated one from the Alexandria database"}, "values": {"plasma_frequency_eV": 5.56, "rms_fermi_velocity_1e5_m_per_s": 4.98, "resistivity_times_mean_free_path_1e-16_ohm_m2": 8.65, "lowest_plasma_frequency_eV": 5.37, "highest_plasma_frequency_eV": 5.9, "resistivity_times_mean_free_path_along_best_axis_1e-16_ohm_m2": 7.96, "resistivity_times_mean_free_path_along_worst_axis_1e-16_ohm_m2": 9.11}, "ground_state": {"method": "r²SCAN", "program": "dft", "energy_above_hull_meV_per_atom": 8, "magnetic_order": "none"}, "notes_on_the_results": {"notes": ["The plasma frequency is 5.90 eV at 23° from the normal to the ab plane, 5.41 at 3° from [10−1] and 5.37 along b, with a root mean square of 5.56. On their own k-mesh, these sums have 0.83 states per eV and atom at the Fermi level.", "The resistivity times λ is 7.96 × 10⁻¹⁶ Ω m² at 22° from the normal to the ab plane, 8.96 along b and 9.11 at 2° from [10−1], with a harmonic mean of 8.65.", "A check of the slopes at some points suggests that the interpolation makes the plasma frequency about 5% too low."]}, "run_times": {"this_property": ["r²SCAN single point with band energies, 27 runs (11 atoms, 240 k-points): from 13 s (bands at 112 k-points) to 39 s (bands at 1,238 k-points) on 16 vCPUs (AMD EPYC), summing to 13 min.", "BoltzTraP2, band interpolation and Boltzmann transport, 4 runs (11 atoms, 9 bands): from 5 s (112 irreducible k-points) to 27 s (2,240 irreducible k-points) on 4 vCPUs (Intel Xeon), summing to 48 s.", "BoltzTraP2, band interpolation and Boltzmann transport, 2 runs (11 atoms, 9 bands): 1.8 min (6,418 irreducible k-points) and 11 min (14,854 irreducible k-points) on 32 vCPUs (AMD EPYC).", "Together these used 11 vCPU-hours."]}}